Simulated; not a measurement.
{"step": "MoF5* + SiH3* → MoF4* + SiH3F*", "face": "tetragonal MoSi₂(112)", "about": "Part of a network of reactions for the thermal atomic layer deposition of MoSi2 on itself. The slab was cut from the crystal at rev-vdW-DF2's lattice (a = 3.215, c = 7.867 Å), and is 8.3 Å thick, with its lowest 57% of atoms held and Si outermost. In rev-vdW-DF2 it had the lowest surface energy of 19 endings of 9 low-index faces that aren't polar, each in its smallest cell, at chemical potentials midway between those of the film's equilibria with its two neighbouring solids. In rev-vdW-DF2's tests of this slab with Cl, CO and an adatom, a finer k-mesh than the energies' moved an energy of adsorption by up to 0.02 eV (1.8%), a wider cell (where the site was the same) by 0.03 eV (2.3%), and more held layers by 0.09 eV (7.4%), where the percentages are of those energies' mean size. Its outer atoms shift off their symmetric places, in patterns that lie within 0.02 eV a cell of one another. The film is taken to be this form of the crystal, though it may grow in another, or be amorphous.", "method": "Plane-wave PAW DFT in our DFT code. rev-vdW-DF2 made the structures and vibrations, from starts that learned potentials proposed, and r²SCAN+rVV10, optB88-vdW and RPBE are single points on those structures. optB88-vdW is close kin to rev-vdW-DF2, so their agreement shows little, and RPBE has no dispersion, so it binds large fragments too weakly. A star marks what is adsorbed. Each fragment is alone in its cell on a clean face, where a film that grows is crowded and rough. Energies are electronic, with no zero-point energy unless they say so. The slab is Mo24Si60, with its lowest 48 atoms held, in a cell of 1.24 nm² by 25 Å, with a dipole correction. Its k-mesh is 2×2 shifted for structures and 3×3 for energies, which are extrapolated from a Gaussian smearing of 0.2 eV. Each energy had a search for lower electronic states. rev-vdW-DF2's also tested for a magnet, and the other methods have spin only where it found one. Wavenumbers are with the slab held still, so by the reduced mass the stretch of a bond to one of its atoms is too low, by up to about half where that atom is much the lighter. Reactants and products are each at their lowest found, and apart, from runs that aren't among those timed here. For a metal complex that any cycle doses, a whole silane, H2, O2, O3 and N2O, that is only among the forms in which it lands from the gas. Atoms count as bonded within 1.22 times the sum of their covalent radii plus 0.1 Å, and hollows of different stacking aren't told apart.", "search": "The learned potential PET-MAD began 18 scans and 40 guesses with the bonds half made, and refined the lowest, which it also tried at 24 other places. Another learned potential climbed from 32 copies of the lowest tops. DFT tried 3 of the lowest paths, and a lower one may exist. Moves between sites and conformers are taken to be faster than the step. One calculator jumped between all these structures, which is the likely cause of any warning on its trajectory's energy.", "known_errors": ["Against 15 barriers of small molecules on Ru, Rh, Ir and NiAl, derived from measurements (three are those of functionals that match molecular beams, one of them RPBE), the mean absolute error was 0.41 eV (46% of the mean size) in rev-vdW-DF2, 0.50 (55%) in r²SCAN+rVV10, 0.35 (39%) in optB88-vdW and 0.16 (18%) in RPBE. On average rev-vdW-DF2 put the 7 from the gas 0.56 eV (77%) too low, the 5 splittings on the surface 0.29 eV (31%) too low and the 3 recombinations 0.28 eV (22%) too high. In rev-vdW-DF2, 29 differences between them of over 0.2 eV (0.87 on average) were 58% off, and 86% had the right sign. So rev-vdW-DF2 missed our pass mark (0.2 eV and 25%, with differences under 50% off and 85% right in sign). RPBE met it. Trends between faces are barely tested. No measured case had a halogen, a precursor or a large ligand, or was on Mo or a silicide.", "In all 26 whole reactions that were checked against tabulated enthalpies (of metal halides, carbonyls and RuO₄), all four methods put the way from the gaseous precursor to the film too far uphill, by a mean 1.6 to 1.9 eV a molecule (47% to 57% of the mean size). Their spread doesn't show this error, and how it's shared among the steps is unknown.", "A random 162 steps were searched again on PET-MAD alone, about three times as hard and from another seed. In rev-vdW-DF2 its top was over 0.1 eV lower (about 14% of a typical barrier) in 24, and that much higher in 11. Only 10 of the lower ones were converged saddles that lead to the products, and those were at most 0.5 eV lower.", "As a test of the program alone, VASP made r²SCAN+rVV10 single points on the same structures for 1099 steps of smaller fragments without spin. Its barriers differed from our DFT code's by a mean 0.004 eV (0.6% of their mean size), and by at most 0.03."], "outcome": "On the lowest proposed path DFT found no saddle, and its start relaxed straight to the products. The top is no stationary point: DFT relaxed it with its reacting coordinates held where PET-MAD's path was highest, and with springs on any other bond within the adsorbate that was about to part.", "top_above_the_reactants_eV": {"rev-vdW-DF2": 0.47, "r²SCAN+rVV10": 0.84, "optB88-vdW": 0.62, "RPBE": 0.67, "range": "0.37 eV, 57% of their mean size (0.37 eV without RPBE)"}, "reaction_energy_eV": {"rev-vdW-DF2": 0.16, "r²SCAN+rVV10": 0.3, "optB88-vdW": 0.18, "RPBE": 0.08, "range": "0.22 eV, 122% of their mean size (0.14 eV without RPBE)", "signs": "agree"}, "rates": {"about": "By transition-state theory, at kT/h over the highest in free energy of the top and the two sides, with no tunnelling, diffusion or count of equivalent paths. Where two fragments meet, a constant is per site, and is to be multiplied by both coverages. The adsorbate's atoms vibrate harmonically on a rigid slab, with imaginary modes and those under 50 cm⁻¹ raised to that, which understates the entropy of what is loosely bound.", "°C": [200, 300, 400], "forward": {"rev-vdW-DF2_zero_point_change_to_the_top_eV": 0.0, "rev-vdW-DF2_prefactor_over_the_top_at_300_°C_per_s": "4.9e+11", "log10_rate_constant_per_s": {"rev-vdW-DF2": [6.8, 7.6, 8.2], "r²SCAN+rVV10": [2.8, 4.3, 5.4], "optB88-vdW": [5.1, 6.3, 7.0], "RPBE": [4.6, 5.8, 6.7], "range": [4.0, 3.3, 2.8], "range_without_RPBE": [4.0, 3.3, 2.8]}}, "backward": {"rev-vdW-DF2_zero_point_change_to_the_top_eV": -0.03, "rev-vdW-DF2_prefactor_over_the_top_at_300_°C_per_s": "3.6e+10", "log10_rate_constant_per_s": {"rev-vdW-DF2": [7.7, 8.1, 8.5], "r²SCAN+rVV10": [5.1, 6.0, 6.7], "optB88-vdW": [6.2, 6.9, 7.5], "RPBE": [4.6, 5.6, 6.4], "range": [3.1, 2.5, 2.1], "range_without_RPBE": [2.6, 2.1, 1.8]}}}, "in_rev-vdW-DF2": {"apart": {"MoF5*": "Mo to 1 Mo and 2 Si; F to 1 Si (×3)", "SiH3*": "Si to 1 Si", "MoF4*": "Mo to 1 Mo and 2 Si; F to 1 Si (×2)", "SiH3F*": "no bond to the slab"}, "along_the_path": {"top": {"eV_against_the_top_on_the_structures_mesh": 0.0, "parting_Mo1–F2_Å": 2.9, "forming_F2–Si7_Å": 2.68, "bonded": "Mo to 1 Mo and 3 Si; F to 1 Si (×2); Si to 1 Mo and 1 Si; H to 1 Si"}, "after": {"eV_against_the_top_on_the_structures_mesh": -0.18, "parting_Mo1–F2_Å": 3.33, "forming_F2–Si7_Å": 1.86, "bonded": "Mo to 1 Mo and 4 Si; F to 1 Si (×2); Si to 1 Mo and 2 Si; H to 1 Si"}}, "at_the_top": {"bonds_to_the_slab_Å": {"Mo1–Si(s)": [2.46, 2.85, 3.17], "Mo1–Mo(s)": [2.86], "F2–Si(s)": [1.66], "F4–Si(s)": [1.73], "Si7–Si(s)": [2.43], "Si7–Mo(s)": [2.55], "H8–Si(s)": [1.66]}, "own_bonds_Å": {"Mo1–F3": 1.92, "Mo1–F4": 2.4, "Mo1–F5": 1.87, "Mo1–F6": 1.89, "Si7–H8": 1.74, "Si7–H9": 1.49, "Si7–H10": 1.49}, "bader_charge_e": -1.93, "bader_charges_e": {"Mo1": 1.79, "F2": -0.87, "F3": -0.59, "F4": -0.86, "F5": -0.56, "F6": -0.61, "Si7": 1.68}, "work_function_eV": {"clean": 4.58, "with_it": 5.52}, "d_band_centre_of_the_bonded_atoms_when_clean_eV": -0.28, "moment_of_the_cell_μB": 0.4, "largest_move_of_a_slab_atom_Å": 0.3, "wavenumbers_cm-1": "37 46 71 88 105 119 128 142 158 170 176 204 223 229 246 295 397 479 494 554 558 587 607 631 758 896 1150 1475 2127 2151", "structure_Å": "Mo1 0.00 0.00 1.65; F2 -2.22 -1.86 1.73; F3 1.42 0.73 2.72; F4 -1.44 1.91 1.50; F5 -1.12 0.08 3.15; F6 0.63 -1.75 1.99; Si7 -4.23 -3.62 1.45; H8 -5.35 -4.94 1.61; H9 -3.25 -4.35 2.31; H10 -5.11 -2.75 2.29; Mo(s) -0.71 -0.11 -1.12; Si(s) 1.68 -0.99 -0.43; Si(s) 1.14 1.48 0.04; Si(s) -2.00 -1.90 0.08; Si(s) -1.60 2.13 -0.20; Mo(s) -3.95 -3.32 -1.07; Si(s) -5.41 -5.14 -0.04"}}, "notes": ["SiH3F* is taken as it lands from the gas, with no full bond from its Si to the slab. A form with one may be much lower, and may be the one in which it lands on another face.", "Past the top further bonds part, to give MoF4* + SiH2F* + H*, so the path doesn't end at the equation's products, and any backward rate follows only from detailed balance."], "run_times": ["a search for a fragment's poses with the learned potential PET-MAD (90 atoms): 601 s on 16 vCPUs (AMD EPYC).", "a search for a step's saddles with the learned potential PET-MAD (94 atoms): 2,139 s on 16 vCPUs (AMD EPYC).", "rev-vdW-DF2 search for a saddle and its ends in our DFT code, with the learned potential PET-MAD choosing the steps (94 atoms): 2,298 s on 16 vCPUs (AMD EPYC).", "rev-vdW-DF2 relaxation of a slab in our DFT code (84 atoms): 23 s on 16 vCPUs (AMD EPYC).", "rev-vdW-DF2 single point on a slab in our DFT code, with a search for lower electronic states, 3 runs (84 to 94 atoms): 16 to 243 s each on 16 vCPUs (AMD EPYC).", "r²SCAN+rVV10 single point on a slab in our DFT code, with a search for lower electronic states, 2 runs (84 to 94 atoms): 92 to 490 s each on 16 vCPUs (AMD EPYC).", "optB88-vdW single point on a slab in our DFT code, with a search for lower electronic states, 2 runs (84 to 94 atoms): 29 to 285 s each on 16 vCPUs (AMD EPYC).", "RPBE single point on a slab in our DFT code, with a search for lower electronic states, 2 runs (84 to 94 atoms): 41 to 198 s each on 16 vCPUs (AMD EPYC).", "searches for saddles and their ends with a learned potential, and not DFT (94 atoms): 18 s on one shared H100.", "rev-vdW-DF2 force constants of an adsorbate by finite differences in our DFT code, 2 runs (94 atoms): 662 to 677 s each on 16 vCPUs (AMD EPYC)."]}